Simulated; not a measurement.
{"formula": "Zn2SiO4", "space_group": "R-3", "property": "relaxed structure and ground state", "method": {"name": "r²SCANh", "program": "dft", "in_general": "The crystal is relaxed with density functional theory in a plane-wave PAW code, using r²SCANh, a hybrid of r²SCAN with a tenth of exact exchange, with spin. DFT starts from a learned potential's guess (PET-MAD or PET-OMat) where that lies near the starting structure, and from the starting structure too where the guess goes far. A few collinear magnetic orders are tried wherever a moment survives, and the relaxation keeps the starting symmetry unless such an order lowers it. All this is at 0 K, for perfectly ordered crystals, without zero-point energy, spin–orbit coupling, a Hubbard U or long-range dispersion forces. Here r²SCAN relaxes each crystal first and searches its magnetic orders. r²SCANh then relaxes it again on a coarser k-mesh, and its energy is corrected to the usual mesh by the change that r²SCAN shows between the two. That leaves an error of about 2 meV per atom in an insulator, and up to 20 in a metal. Where both functionals give a crystal no moments and a gap of over 0.15 eV, and r²SCAN shows that the coarser mesh displaces its structure, that is corrected in the same way."}, "values": {"volume_Å3_per_atom": 12.34, "density_g_per_cm3": 4.28, "formation_energy_eV_per_atom": -2.301, "band_gap_eV": 4.48, "least_direct_gap_eV": 4.48, "magnetic_order": "none"}, "structure": {"cell": {"a": 13.915, "c": 9.274}, "sites": [["Zn", "18f", 0.017, 0.2093, 0.0844], ["Zn", "18f", 0.0222, 0.2145, 0.4184], ["Si", "18f", 0.0155, 0.2114, 0.7503], ["O", "18f", 0.0037, 0.3219, 0.7489], ["O", "18f", 0.0768, 0.2056, 0.8964], ["O", "18f", 0.082, 0.208, 0.6068], ["O", "18f", 0.1051, 0.2156, 0.2501]], "relaxed_in": "r²SCANh", "starting_structure": "a measured one from the Crystallography Open Database", "before_relaxation": {"space_group": "R-3", "cell": {"a": 13.948, "c": 9.315}, "sites": [["Zn", "18f", 0.0174, 0.2091, 0.0846], ["Zn", "18f", 0.0231, 0.215, 0.4186], ["Si", "18f", 0.0161, 0.2116, 0.7506], ["O", "18f", 0.0042, 0.322, 0.751], ["O", "18f", 0.0773, 0.2056, 0.8964], ["O", "18f", 0.0836, 0.2092, 0.6074], ["O", "18f", 0.106, 0.2164, 0.2505]]}}, "measured": ["Measured at an unlisted temperature: a = 13.948 Å and c = 9.315 Å (Klaska et al., Acta Crystallographica B, 1978; COD 9007627). The relaxed volume is 0.9% smaller. In the measured cell, the relaxed fractional coordinates put every atom within 0.03 Å of its measured place."], "notes_on_the_results": {"notes": ["Relaxed Zn₂SiO₄: space group R-3, 42 atoms in the primitive cell, 12.34 Å³ per atom, 4.28 g/cm³", "Neighbours: Zn1 and Zn2 have 4 O at 1.94 to 1.98 Å [ZnO₄ tetrahedron, angles 104 to 117°]. Si has 4 O (1 at 1.62 and 3 at 1.63 Å) [SiO₄ tetrahedron]. O1, O2, O3 and O4 have 1 Si at 1.62 to 1.63 Å and 2 Zn at 1.94 to 1.98 Å. The shortest Zn–Si distance is 3.08 Å and Zn–Zn 3.10 Å.", "Formation energy: −2.301 eV per atom, from hcp Zn (space group P6_3/mmc), Si (space group Fd-3m) and O₂ molecules.", "Magnetism: no moments.", "r²SCAN had relaxed the crystal to 12.41 Å³ per atom.", "Band gap (r²SCANh): 4.48 eV, direct, at Γ. On this structure r²SCAN's gap is 3.52 eV, and direct."]}, "run_times": {"this_calculation": ["The learned potential PET-MAD, first guess at the structure, which DFT may not use (42 atoms): 16 s on 4 vCPUs (AMD EPYC).", "r²SCAN single point, 3 runs (42 atoms): from 9 s (2×2×2 k-mesh) to 31 s (3×3×3 k-mesh, spin-polarised) on 4 vCPUs, summing to 64 s.", "r²SCAN single point (42 atoms, 100 k-points): 16 s on 16 vCPUs (AMD EPYC).", "r²SCAN relaxation (42 atoms, 3×3×3 k-mesh, 4 steps): 18 s on 4 vCPUs (AMD EPYC 9R45).", "r²SCANh relaxation (42 atoms, 2×2×2 k-mesh, 4 steps): 68 s on 16 vCPUs (AMD EPYC).", "r²SCAN single point with band energies (42 atoms, 3×3×3 k-mesh, bands at 47 k-points): 3 s on one H100 GPU.", "r²SCAN single point with band energies (42 atoms, 3×3×3 k-mesh, bands at 3 k-points): 12 s on 4 vCPUs (AMD EPYC 9R45).", "r²SCANh single point (42 atoms, 3×3×3 k-mesh): 48 s on 16 vCPUs (Intel Xeon).", "Together these used 43 vCPU-minutes and 3 s of an H100."]}}